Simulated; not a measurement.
{"formula": "Ca2Pt5Be4", "space_group": "Fmmm", "property": "Bader charges", "method": {"name": "r²SCAN, with Bader's analysis of the density", "program": "our DFT code", "known_error": "In our tests on over 100 crystals, our DFT code's and VASP's mean charges of an element differed by 0.01 e in the median, and by about 0.3 e at most, in perchlorates, where our DFT code's match a calculation with all the electrons."}, "notes": ["Sites are numbered by element in the order of the structure's list, and are given only where an element's atoms differ by 0.05 e or more.", "A Bader charge is not an oxidation state: in a salt it's usually smaller, and in an alloy it also counts how the atoms share the space.", "Our own script averages the atoms' charges, and gives any maximum of the density on a bond between two like atoms of a non-metal or metalloid to those atoms.", "Electrons between the atoms, as in an electride, count as an atom's unless the density has a maximum there.", "The values leave out spin–orbit coupling."], "values": {"mean_charges_e": {"Ca": 1.47, "Pt": -1.83, "Be": 1.55}, "charges_of_unlike_sites_e": {"Pt1": -2.22, "Pt2": -1.37, "Pt3": -2.1}, "mean_basin_volumes_Å3": {"Ca": 13.3, "Pt": 27.1, "Be": 2.6}}, "structure": {"cell": {"a": 5.545, "b": 9.56, "c": 12.985}, "sites": [["Ca", "8i", 0, 0, 0.3675], ["Pt", "4a", 0, 0, 0], ["Pt", "8e", 0.25, 0.25, 0], ["Pt", "8f", 0.25, 0.25, 0.25], ["Be", "16m", 0, 0.1595, 0.13]], "relaxed_in": "r²SCAN", "starting_structure": "a calculated one from the Alexandria database"}, "ground_state": {"method": "r²SCAN", "program": "our DFT code", "energy_above_hull_meV_per_atom": 17, "magnetic_order": "none"}, "run_times": {"this_property": ["Our DFT code, r²SCAN single point with Bader charges (11 atoms, 504 k-points): 54 s on 4 vCPUs (Intel Xeon)."]}}